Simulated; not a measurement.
{"formula": "Mg3CdTe4", "space_group": "P-43m", "property": "a dopant's or impurity's charge states, levels and formation energy", "of": {"defect": "Ag on Cd's site"}, "series": ["Guests on Cd's site in Mg3CdTe4 (P-43m)", "Ag on Cd's site in different crystals"], "results": {"r²SCAN+rVV10": {"method": {"name": "r²SCAN+rVV10 supercell at one k-point, searched from several starting structures in PBEsol, corrected for its size, and set against HSE06's band edges, with the energies of the states that are stable or nearly so from a larger supercell of 96 atoms", "program": "VASP 6.6.1 for the supercells and the alignment of the band edges, and our DFT code for the host's permittivities, gap in HSE06 and competing phases, with our own scripts for the search, the relaxations and the size correction", "known_error": "As it's run here, against 33 measured levels of 4d and 5d metals on a site (21 in Si or Ge), this method was 0.18 eV off on average, or 14% of the gap (35% at worst), and mostly too high, where guessing mid-gap is 26% off. Any that it didn't find in the gap (5) count as at its edge. That passed our mark. As it's run here, 23 levels of single acceptors were 0.20 eV from measured ones on average, or 48% of their mean depth, and mostly too deep. It gave no value for 1 more, which may be the harder ones. The tests of the method as it's run here weren't blind: the calculation, and our rules for which values count, were refined after results on those cases had been seen, though nothing was fitted to them. With earlier builds and no larger supercell, a blind test missed our pass mark on 15 acceptors, whose depths were 0.20 eV from measured ones on average (75% of the mean depth), and mostly too large. Localised holes have come out as much as 0.8 eV too deep, which for Zn in Ga₂O₃ was 108% of the measured depth. Formation energies were checked only for 8 interstitial 3d metals in Si, and were 0.43 eV (16%) from measured ones on average, and mostly too low.", "formation_energies": "They are VASP's, all raised by 0.02 eV, which is our DFT code's difference from it on single points at a charge of −1, each with its own elements. That is because VASP's PAW files here are lighter."}, "values": {"host_band_gap_in_HSE06_eV": 2.75, "stable_charges": [0, -1], "further_charges_may_be_stable": true, "transition_levels": [{"charges": "0/-1", "rests_on": "the carrier's orbital in the distorted cell without it, which avoids self-interaction", "above_valence_band_eV": 0.87, "below_conduction_band_eV": 1.88, "kind": "hole localised at the defect"}], "formation_energy_with_fermi_level_at_valence_band_top_eV": {"+2": 1.5, "0": 0.91, "-1": 1.78}, "formation_energy_with_fermi_level_in_mid_gap_eV": 0.41, "growth_for_these_energies": {"favours_the_defect": "most", "chemical_potentials_from_elements_at_0_K_eV": {"Ag": -0.08, "Cd": -0.94}, "in_equilibrium_with": ["solid Ag₂Te from the Materials Project", "solid CdTe from the Materials Project", "solid MgTe₂ from the Materials Project", "solid MgTe from the Materials Project"]}, "unpaired_electrons": {"0": 1, "-1": 0}}, "bader_charges": {"method": "Bader's partition of r²SCAN+rVV10's density in our DFT code, on VASP's structures and spins, in units of e. They are usually much smaller than formal charges.", "by_the_cell's_charge": {"−1": {"guest": 0.14, "atom_that_it_replaces": 0.62, "nearest_neighbours": [{"element": "Te", "count": 4, "mean_charge": -1.41, "in_the_perfect_crystal": -1.36}]}}}, "second_code": {"method": "Our DFT code repeated the stable states in r²SCAN+rVV10 as single points on VASP's structures and spins, with its own PAW files and its own energies of the elements. It then searched each for a lower electronic state, with the spin free and the atoms held. The structures, the band edges, any change in a larger supercell and any hydrogen-like estimate are taken from the first calculation, so those aren't checked. For a localised carrier only the closed shell at its structure was repeated, since its energy is taken from that.", "levels_above_valence_band": {"(0/−1)": {"VASP_eV": 0.87, "dft_eV": 0.87, "difference_as_percent_of_the_gap": -0.2}}, "formation_energy_from_the_elements_in_mid_gap": {"VASP_eV": 1.25, "dft_eV": 1.27, "difference_as_percent": 1.8}, "search_by_charge": {"−1": "It found no state more than 0.05 eV lower."}}}, "HSE06": {"method": {"name": "HSE06 supercell at one k-point, with the atoms relaxed from where r²SCAN+rVV10 left them after a search in PBEsol, and also from where the other hybrid did, and corrected for its size, with r²SCAN+rVV10's changes of energy in a larger supercell of 96 atoms", "program": "Our DFT code, after the semilocal runs in VASP 6.6.1, with our own scripts for the search, the relaxations and the size correction", "known_error": "As it's run here, against 33 measured levels of 4d and 5d metals on a site (21 in Si or Ge), this method was 0.12 eV off on average, or 10% of the gap (32% at worst), and mostly too high, where guessing mid-gap is 26% off. Any that it didn't find in the gap (6) count as at its edge. That passed our mark. As it's run here, 22 levels of single acceptors were 0.12 eV from measured ones on average, or 29% of their mean depth. It gave no value for 2 more, which may be the harder ones. The tests of the method as it's run here weren't blind: the calculation, and our rules for which values count, were refined after results on those cases had been seen, though nothing was fitted to them. It usually binds a localised hole less deeply than the study in r²SCAN does."}, "values": {"host_band_gap_eV": 2.75, "stable_charges": [0, -1], "further_charges_may_be_stable": true, "transition_levels": [{"charges": "0/-1", "above_valence_band_eV": 0.53, "below_conduction_band_eV": 2.23}], "capture_of_a_carrier": {"charge_before": 0, "captures": "electron", "zero_phonon_line_eV": 2.23, "relaxation_energy_eV": 0.24, "mean_phonon_energy_meV": 24, "huang_rhys_factor": 10.1, "classical_barrier_to_nonradiative_capture_eV": 4.04, "emission_peak_if_radiative_eV": 1.98, "emission_width_at_300_K_eV": 0.27}}}, "DD-RSH-CAM": {"method": {"name": "DD-RSH-CAM supercell at one k-point, with the atoms relaxed from where r²SCAN+rVV10 left them after a search in PBEsol, and also from where the other hybrid did, and corrected for its size, with r²SCAN+rVV10's changes of energy in a larger supercell of 96 atoms", "program": "Our DFT code, after the semilocal runs in VASP 6.6.1, with our own scripts for the search, the relaxations and the size correction", "known_error": "As it's run here, against 31 measured levels of 4d and 5d metals on a site (21 in Si or Ge), this method was 0.17 eV off on average, or 13% of the gap (32% at worst), and mostly too high, where guessing mid-gap is 25% off. Any that it didn't find in the gap (6) count as at its edge. That passed our mark. It gave no value for 2 more. As it's run here, 20 levels of single acceptors were 0.53 eV from measured ones on average, or 122% of their mean depth, and mostly too deep. We count that as a miss. It gave no value for 4 more, which may be the harder ones. The tests of the method as it's run here weren't blind: the calculation, and our rules for which values count, were refined after results on those cases had been seen, though nothing was fitted to them. Localised holes have come out over 1 eV too deep, which for Li in MgO is over 150% of the measured depth."}, "values": {"host_band_gap_eV": 3.35, "stable_charges": null, "transition_levels": [{"charges": "+2/0", "above_valence_band_eV": null, "below_conduction_band_eV": null}, {"charges": "0/-1", "above_valence_band_eV": 0.71, "below_conduction_band_eV": 2.64}], "capture_of_a_carrier": {"charge_before": 0, "captures": "electron", "zero_phonon_line_eV": 2.64, "relaxation_energy_eV": 0.26, "mean_phonon_energy_meV": 25, "huang_rhys_factor": 10.4, "classical_barrier_to_nonradiative_capture_eV": 5.38, "emission_peak_if_radiative_eV": 2.38, "emission_width_at_300_K_eV": 0.29}}}}, "formation_energy_from_the_elements_in_mid_gap": {"about": "The guest comes from its element at 0 K, and any atom that it replaces returns to its own, so no compound limits their chemical potentials. The Fermi level is in the middle of HSE06's gap, and each method has its own lowest charge there. The elements have r²SCAN's structures and magnetic orders in each method, but for weak moments and moves worth under 0.05 eV, and any change that r²SCAN found in a larger supercell is added in each. Unless it's noted otherwise, the r²SCAN and rev-vdW-DF2 values are VASP's, shifted by our DFT code's difference from it on single points in r²SCAN. The HSE06 value comes from the same code and supercells as its levels, with no dispersion forces. The rev-vdW-DF2 value comes from single points in VASP on r²SCAN's structures and spins, at each charge within 0.5 eV of the lowest in r²SCAN. HSE06's and rev-vdW-DF2's formation energies haven't been checked against measurements.", "r²SCAN+rVV10": {"program": "VASP, shifted towards our DFT code", "charge": -1, "energy_eV": 1.27}, "HSE06": {"program": "our DFT code", "charge": -1, "energy_eV": 1.06, "by_charge_with_fermi_level_at_valence_band_top_eV": {"0": 1.91, "−1": 2.44}}, "rev-vdW-DF2": {"program": "VASP, shifted towards our DFT code", "charge": -1, "energy_eV": 1.09}, "agreement": {"on_the_sign": "they agree", "spread_eV": 0.21, "spread_as_percent_of_the_mean_size": 18}}, "explaining_quantities": {"about": "These are for the first supercell, and the charges that came out stable, except those whose energy is only an estimate. Each functional relaxes from the last one's structure, and stops once it's predicted to gain under 8 meV more (16 in r²SCAN, after its first step), so distances may be a few hundredths of an Å off its own minimum, or still the last one's. One k-point can split bonds that should be equal, by as much as 6% for a soft centre in a narrow gap, and so a splitting of that size doesn't show a real distortion. A guest's move off its site may be false too. Orbitals are Kohn–Sham ones at the supercell's one k-point, which misses the band edges, and count from that functional's own valence-band top with no correction for the cell's charge, so they aren't transition levels. The nearest atoms needn't all be bonded.", "host_band_edges_on_r²SCAN+rVV10's_structure_with_the_mean_potentials_aligned": {"r²SCAN+rVV10": {"valence_band_top_eV": 0.0, "conduction_band_bottom_eV": 2.4}, "HSE06": {"valence_band_top_eV": -0.29, "conduction_band_bottom_eV": 2.46}}, "host_static_permittivity_in_r²SCAN_principal_values": [7.9, 7.9, 7.9], "r²SCAN+rVV10": {"moments_and_shares": "within VASP's atomic spheres", "nearest_atoms_of_the_replaced_atom_Å": {"Te": [2.83, 2.83, 2.83, 2.83]}, "by_charge": {"0": {"nearest_atoms_Å": {"Te": [2.76, 2.77, 2.77, 2.77]}, "guest_off_its_site_Å": 0.06, "largest_move_of_a_host_atom_Å": 0.17, "percent_of_the_trapped_carrier_on_the_guest": 31}, "-1": {"no_atom_moved_in_this_functional": true, "nearest_atoms_Å": {"Te": [2.78, 2.78, 2.78, 2.78]}, "guest_off_its_site_Å": 0.02, "largest_move_of_a_host_atom_Å": 0.06, "the_cell's_moment_μB": 0, "highest_filled_orbital": {"eV": 0.29, "percent_on_the_guest": 30}, "lowest_empty_orbital": {"eV": 3.25, "percent_on_the_guest": 1}}}}, "HSE06": {"moments_and_shares": "Hirshfeld's and Voronoi's, in our DFT code", "nearest_atoms_of_the_replaced_atom_Å": {"Te": [2.83, 2.83, 2.83, 2.83]}, "by_charge": {"0": {"nearest_atoms_Å": {"Te": [2.78, 2.78, 2.79, 2.79]}, "guest_off_its_site_Å": 0.02, "largest_move_of_a_host_atom_Å": 0.14, "the_cell's_moment_μB": 1, "moment_on_the_guest_μB": 0.15, "highest_filled_orbital": {"eV": -0.04, "percent_on_the_guest": 12}, "lowest_empty_orbital": {"eV": 0.49, "percent_on_the_guest": 17}}, "-1": {"nearest_atoms_Å": {"Te": [2.81, 2.81, 2.81, 2.81]}, "guest_off_its_site_Å": 0.01, "largest_move_of_a_host_atom_Å": 0.05, "the_cell's_moment_μB": 0, "highest_filled_orbital": {"eV": 0.19, "percent_on_the_guest": 16}, "lowest_empty_orbital": {"eV": 3.71, "percent_on_the_guest": 1}}}}, "DD-RSH-CAM": {"moments_and_shares": "Hirshfeld's and Voronoi's, in our DFT code", "nearest_atoms_of_the_replaced_atom_Å": {"Te": [2.84, 2.84, 2.84, 2.84]}, "by_charge": {"+2": {"is_settled": false, "nearest_atoms_Å": {"Te": [2.65, 2.65, 3.6]}, "guest_off_its_site_Å": 1.02, "largest_move_of_a_host_atom_Å": 1.47, "the_cell's_moment_μB": 1, "moment_on_the_guest_μB": 0.14, "highest_filled_orbital": {"eV": -0.28, "percent_on_the_guest": 8}, "lowest_empty_orbital": {"eV": 0.97, "percent_on_the_guest": 15}}, "0": {"is_settled": false, "nearest_atoms_Å": {"Te": [2.81, 2.82]}, "guest_off_its_site_Å": 0.06, "largest_move_of_a_host_atom_Å": 0.15, "the_cell's_moment_μB": 1, "moment_on_the_guest_μB": 0.12, "highest_filled_orbital": {"eV": -0.03, "percent_on_the_guest": 10}, "lowest_empty_orbital": {"eV": 0.93, "percent_on_the_guest": 14}}, "-1": {"is_settled": false, "nearest_atoms_Å": {"Te": [2.83, 2.83, 2.83, 2.83]}, "guest_off_its_site_Å": 0.01, "largest_move_of_a_host_atom_Å": 0.05, "the_cell's_moment_μB": 0, "highest_filled_orbital": {"eV": 0.15, "percent_on_the_guest": 12}, "lowest_empty_orbital": {"eV": 4.35, "percent_on_the_guest": 1}}}}}, "structure": {"host": {"relaxed_in": "r²SCAN+rVV10", "relaxed_by": "our DFT code", "cell": {"a": 6.458}, "sites": [["Mg", "3c", 0, 0.5, 0.5], ["Cd", "1a", 0, 0, 0], ["Te", "4e", 0.2529, 0.2529, 0.2529]], "starting_structure": "an ordered model of a disordered alloy, made by putting other elements into a structure from the Materials Project or the Crystallography Open Database and relaxing it with the learned potential PET-OMat"}, "defect_in_r²SCAN+rVV10": {"supercell_vectors_Å": [[6.458, -6.458, 6.458], [6.458, -6.458, -6.458], [6.458, 12.917, 0.0]], "the_16_nearest_atoms_from_the_guest_by_charge_Å": {"0": [["Te", 1.57, 1.65, 1.56], ["Te", -1.72, -1.58, 1.48], ["Te", 1.57, -1.68, -1.54], ["Te", -1.73, 1.57, -1.49], ["Mg", -0.05, 3.16, -3.13], ["Mg", 3.15, -0.04, -3.15], ["Mg", -0.05, -3.17, 3.12], ["Mg", 3.15, 0.02, 3.17], ["Mg", -0.06, -3.21, -3.17], ["Mg", -0.02, 3.22, 3.19], ["Mg", -3.28, 0.03, 3.17], ["Mg", 3.2, 3.24, 0.01], ["Mg", -3.28, -0.03, -3.18], ["Mg", 3.23, -3.27, -0.01], ["Mg", -3.33, -3.27, -0.05], ["Mg", -3.34, 3.27, 0.03]], "-1": [["Te", 1.59, -1.6, -1.62], ["Te", -1.61, -1.6, 1.61], ["Te", 1.6, 1.62, 1.6], ["Te", -1.6, 1.61, -1.61], ["Mg", 3.18, 0.04, 3.2], ["Mg", 3.19, -3.19, -0.04], ["Mg", -0.03, -3.19, 3.2], ["Mg", -3.2, -0.01, 3.2], ["Mg", -3.21, -3.19, 0.03], ["Mg", 3.19, 3.21, 0.03], ["Mg", 3.19, -0.03, -3.22], ["Mg", -3.2, 3.21, -0.04], ["Mg", 0.02, 3.22, 3.2], ["Mg", 0.03, -3.2, -3.22], ["Mg", -3.2, 0.06, -3.21], ["Mg", -0.05, 3.22, -3.22]]}}}, "notes": {"on all the methods": ["Charges from +3 to −3 were calculated, in a supercell of 48 atoms whose images lie 11.2 Å apart. There, at one mean-value k-point, away from Γ, VASP relaxed 48 defect structures with PBEsol, and then, with r²SCAN+rVV10, the best at each charge that the defect held. A relaxation stops, often at its first step in the second functional, once it is predicted to gain under 4 meV more in the first or 8 meV in the second (16 after its first step), and that gain is counted. One that runs out of steps may have up to 50 meV left. The size correction (after Kumagai and Oba) uses a static permittivity of 7.9. Of the structures in PBEsol, 20 began from random distortions, at charges of +1, 0 and −1. Where PBEsol left other forms near the best there, the lowest few were relaxed in r²SCAN+rVV10 too. Last, five in PBEsol began from the best structure of a nearby charge. That stage found no clearly lower state that is counted.", "Only the nearest neighbours are listed, so longer bonds may be left out.", "Every value leaves out spin–orbit coupling, which in r²SCAN+rVV10 narrows the host's gap by 0.26 eV (11%).", "The host was relaxed with its symmetry kept. On a coarser k-mesh that both codes took, VASP's gap with the supercell's PAW files differs from our DFT code's in HSE06 by −0.081 eV (−3.0%), and in DD-RSH-CAM by −0.085 eV (−2.5%). The conduction-band bottom is set by our DFT code's gap, so depths below it from VASP's cells would change by as much against VASP's own.", "DD-RSH-CAM's share of exact exchange comes from the electronic permittivity in r²SCAN, and wasn't made self-consistent. Fitted to the screening in the random-phase approximation on r²SCAN's bands, its inverse range is 1.11 Å⁻¹.", "The search can still miss a lower structure. In 91 settled defects of a random sample, twelve further random starting structures at each charge that they held lowered the least energy at some Fermi level by over 0.1 eV in 11, in r²SCAN's first supercell. The median of those falls was 0.4 eV (17% of the gap), and the largest 1.9 eV. Counting unstable charges too, 27 of 424 states fell by over 0.1 eV. This record's values include no such further random structures.", "To scale any error here, 0.1 eV is 3.6% of this crystal's gap in HSE06. The tests and other runs of ours that the methods' notes cite mostly used earlier builds of the programs."], "on r²SCAN+rVV10": ["Aligned by the mean electrostatic potential, HSE06's valence-band top lies 0.29 eV below r²SCAN+rVV10's, and its conduction-band bottom 0.06 eV above r²SCAN+rVV10's, whose gap is 2.40 eV with the supercell's settings. Unless it is said below, a deep level stays put while those edges move, so its depth changes by that edge's shift.", "With r²SCAN+rVV10, VASP also relaxed the states that are stable or nearly so in a larger supercell, of 96 atoms whose images lie 15.8 Å apart, and corrected them likewise. That changed their energies by −0.03 eV at 0, −0.04 eV at 0 with the hole trapped and 0.00 eV at −1. The results include those changes, while the structures and the relaxation that follows a capture are the first cell's. Any other charge takes the change of the nearest one that was repeated without a trapped carrier. Counting from the valence-band top, the first cell alone gave (0/−1) at 0.84 eV.", "At the level (0/−1) the hole is localised on and around one Ag (one with 4 Te neighbours). Its energy is taken from the orbital that it empties, in the distorted cell with that orbital filled, since r²SCAN would spread it out, and moves with the valence-band top from r²SCAN to HSE06. It isn't known whether the defect can turn positive, since no starting structure put a second hole into the first one's distortion.", "At a charge of −1, it has 4 Te at 2.78 Å, where Cd had 4 Te at 2.83 Å. At a charge of 0 the defect has the localised hole. 31% of its orbital is on one Ag, with 48% in all on three Te nearby. The Ag's 4 bonds to Te, of 2.78 Å, shorten by 0.02 Å.", "These energies put the crystal 1 meV per atom above its competing phases of other formulas, which is within the functional's error, so it is taken as level with them, which narrows the chemical potentials' range or fixes them.", "The following capture's numbers are only for information, and aren't settled, since the carrier is loosely trapped, and in an earlier test in GaN such a one's emission came out 0.8 eV too low, or 23% of its gap. At a charge of 0 the defect can capture an electron from the conduction-band bottom, which frees 1.88 eV. The atoms then move, by 4.2 amu^½ Å in mass-weighted distance, and give 0.24 eV to phonons, so the emission peaks at 1.64 eV. Of that relaxation, 0.09 eV is the correction for the cell's size, mostly for the ions' polarisation beyond it. The motion and its forces are only those within the cell. By the forces that set off that motion, the phonons' mean energy is 24 meV, and so the Huang–Rhys factor is 10. That makes the band 0.18 eV wide at half its height in the cold, and 0.27 eV at 300 K. The two states' parabolas cross 2.8 eV up, which is the classical barrier to capture without light. Any error in HSE06's gap passes into these energies.", "Where Ag has a partly filled d or f shell, its levels are less sure, since r²SCAN misplaces such a shell.", "With the Fermi level less than 0.97 eV below the conduction-band bottom its energy is below zero, so it would form until it had pushed the Fermi level back.", "In GaN, two holes that spread as far over their neighbours as this one still came out about 0.2 eV too deep, or 6% of its gap, in the larger supercell. HSE06 often makes so wide a gap too narrow, by a few tenths of an eV or, in the widest, by over 2 eV, so levels may lie further from one edge or both than is given, and one just inside the true gap may be missed. The edges' error also passes into the formation energies of charged states, and of those with a shallow or localised carrier.", "The chemical potentials rest on energies at 0 K in r²SCAN+rVV10, by our DFT code, of the elements, the host and any competing phases, each relaxed within its symmetry and searched for lower magnetic states in small cells. Those phases were picked from lists of known and predicted crystals by earlier calculations and learned potentials' estimates, so one may have been missed. Unmeasured cells that seem to be only the host with a little of the guest weren't counted."], "on HSE06": ["Our DFT code then relaxed the perfect cell and seven of the defect's structures in HSE06, on the same lattice but without dispersion forces. The perfect cell's atoms hardly moved. The valence-band top and the gap of 2.75 eV are HSE06's by our DFT code for the crystal's own cell, whose atoms were relaxed likewise, but on a k-mesh and with its symmetry kept. That hardly changed the gap.", "At each structure's end our DFT code searched for a lower electronic state, with the net spin free. The atoms were held in that search, so it can miss a state that is lower only once they have moved. At a charge of +3 the state that counts is that search's, with opposed moments and no net spin, and lies 0.04 eV below the state with no net spin from which the search began, which is part of its gain on relaxing.", "At a charge of +2 the defect was also relaxed from the structure and spin that it has in DD-RSH-CAM, which gave no clearly lower state that it holds tightly.", "With r²SCAN+rVV10, VASP also relaxed the states that are stable or nearly so in a larger supercell, of 96 atoms whose images lie 15.8 Å apart, and corrected them likewise. That changed their energies by −0.04 eV at 0 and 0.00 eV at −1. HSE06 wasn't run in that cell, and its energies at those charges are given the same changes. Any other charge takes the change of the nearest one that was repeated without a trapped carrier. Where its own hole is spread and not trapped, that state takes the change of the one without it.", "As the Fermi level rises through the gap, the defect's charge goes from 0 to −1. (0/−1) lies 0.53 eV above the valence-band top and 2.23 eV below the conduction-band bottom. No positive state was found to be stable in the gap (but no starting structure put a second hole into the first one's distortion).", "Counting from the valence-band top, the study from r²SCAN+rVV10's energies, in the same gap, has (0/−1) at 0.87 eV. That study's energy at a charge of 0 isn't plain r²SCAN's, whose self-interaction tends to spread a carrier. The trapped hole's energy is taken from its orbital, as calculated in the same structure without that carrier.", "At a charge of −1, it has 4 Te at 2.81 Å, where Cd had 4 Te at 2.83 Å. At a charge of 0, with one unpaired electron and 77% of the atoms' spin on four Te and one Ag, it has 4 Te at 2.79 Å, where Cd had 4 Te at 2.83 Å.", "The defect's own relaxation in HSE06 gained 0.06 eV at +3, 0.14 eV at +2, 0.01 eV at 0 and 0.01 eV at −1. With self-interaction taken out, the study in r²SCAN traps a hole 0.87 eV from the valence-band top, at a charge of 0. Methods can differ by half an eV or more on such a carrier, even on one structure.", "At a charge of 0 the defect can capture an electron from the conduction-band bottom, which frees 2.23 eV. The atoms then move, by 4.5 amu^½ Å in mass-weighted distance, and give 0.24 eV to phonons, so the emission peaks at 1.98 eV. Of that relaxation, 0.09 eV is the correction for the cell's size, mostly for the ions' polarisation beyond it. The motion and its forces are only those within the cell. By the forces that set off that motion, the phonons' mean energy is 24 meV, and so the Huang–Rhys factor is 10. That makes the band 0.18 eV wide at half its height in the cold, and 0.27 eV at 300 K. The two states' parabolas cross 4.0 eV up, which is the classical barrier to capture without light. Any error in HSE06's gap passes into these energies. Stiff modes rule the phonons' mean energy, so the Huang–Rhys factor is a lower bound. This isn't the light of a transition within Ag's own d or f shells, which wasn't calculated. This hybrid's light, as it's calculated here, wasn't checked against measurement.", "Where Ag has a partly filled d or f shell, its levels are less sure, since its starting structures and spins come from semilocal functionals, and a hybrid too can misplace such a shell.", "These further numbers aren't settled. A state at a charge of +1 isn't counted, since a carrier is held only weakly or loosely, and a distortion that wasn't calculated might trap it. If it is counted, then by HSE06's own states, at +3, +2, +1, 0 and −1, the uncounted state at a charge of +1 misses being stable by 0.04 eV.", "HSE06 often makes so wide a gap too narrow, by a few tenths of an eV or, in the widest, by over 2 eV, so levels may lie further from one edge or both than is given, and one just inside the true gap may be missed."], "on DD-RSH-CAM": ["Our DFT code then relaxed the perfect cell and eight of the defect's structures in DD-RSH-CAM, on the same lattice but without dispersion forces. The perfect cell's atoms moved by up to 0.01 Å, which gained 0.00 eV, and the defect's structures were given the same moves beforehand. The valence-band top and the gap of 3.36 eV are DD-RSH-CAM's by our DFT code for the crystal's own cell, whose atoms were relaxed likewise, but on a k-mesh and with its symmetry kept. That narrowed the gap by 0.01 eV. DD-RSH-CAM's share of exact exchange falls from 100% at short range to 18% at long range, which is the inverse of the crystal's electronic permittivity, and is half way between at 0.4 Å.", "At each structure's end our DFT code searched for a lower electronic state, with the net spin free. The atoms were held in that search, so it can miss a state that is lower only once they have moved. At a charge of +3 the state that counts is that search's, with opposed moments and no net spin, and lies 0.12 eV below the state with no net spin from which the search began, which is part of its gain on relaxing.", "At a charge of +2 the defect was also relaxed from the structure and spin that it has in HSE06, which gave the state that counts, whose gain on relaxing is from there.", "With r²SCAN+rVV10, VASP also relaxed the states that are stable or nearly so in a larger supercell, of 96 atoms whose images lie 15.8 Å apart, and corrected them likewise. That changed their energies by −0.04 eV at 0 and 0.00 eV at −1. DD-RSH-CAM wasn't run in that cell, and its energies at those charges are given the same changes. Any other charge takes the change of the nearest one that was repeated without a trapped carrier. Where its own hole is spread and not trapped, that state takes the change of the one without it.", "As the Fermi level rises through the gap, the defect's charge seems to go from +2 to 0, then −1. (+2/0) isn't settled: at a charge of +1, a further electron may well be held like the one before it, but this method can't show by how much. Whatever that state's energy, the charges +2 and 0 cross 0.17 eV above the valence-band top and 3.19 eV below the conduction-band bottom. The charge of 0 may not be stable at all, since the state at a charge of +1 may lie lower. (0/−1) lies 0.71 eV above the valence-band top and 2.64 eV below the conduction-band bottom.", "Counting from the valence-band top, the study from r²SCAN+rVV10's energies, in HSE06's gap of 2.8 eV, has (0/−1) at 0.87 eV. That puts (0/−1) 1.88 eV below HSE06's conduction-band bottom. That study's energy at a charge of 0 isn't plain r²SCAN's, whose self-interaction tends to spread a carrier. The trapped hole's energy is taken from its orbital, as calculated in the same structure without that carrier.", "At a charge of −1, it has 4 Te at 2.83 Å, where Cd had 4 Te at 2.84 Å. At a charge of 0, with one unpaired electron and 66% of the atoms' spin on two Te and one Ag, it has 4 Te at 2.81 Å, where Cd had 4 Te at 2.84 Å. At a charge of +2, with one unpaired electron and 76% of the atoms' spin on three Te and one Ag, it has 3 Te at 2.65 to 2.80 Å, where Cd had 4 Te at 2.84 Å (of which 1 Te is now 3.60 Å away), and lies 1.0 Å off the site, and one Te atom has moved 1.5 Å towards the defect's site, and two Te have formed a bond of 2.75 Å.", "The defect's own relaxation in DD-RSH-CAM gained 0.16 eV at +3, 0.01 eV at +2, 0.01 eV at 0 and 0.01 eV at −1. With self-interaction taken out, the study in r²SCAN traps a hole 0.87 eV from the valence-band top, at a charge of 0. Methods can differ by half an eV or more on such a carrier, even on one structure.", "At a charge of 0 the defect can capture an electron from the conduction-band bottom, which frees 2.64 eV. The atoms then move, by 4.2 amu^½ Å in mass-weighted distance, and give 0.26 eV to phonons, so the emission peaks at 2.38 eV. Of that relaxation, 0.09 eV is the correction for the cell's size, mostly for the ions' polarisation beyond it. The motion and its forces are only those within the cell. By the forces that set off that motion, the phonons' mean energy is 25 meV, and so the Huang–Rhys factor is 10. That makes the band 0.19 eV wide at half its height in the cold, and 0.29 eV at 300 K. The two states' parabolas cross 5.4 eV up, which is the classical barrier to capture without light. Any error in DD-RSH-CAM's gap passes into these energies. Stiff modes rule the phonons' mean energy, so the Huang–Rhys factor is a lower bound. This isn't the light of a transition within Ag's own d or f shells, which wasn't calculated. This hybrid's light, as it's calculated here, wasn't checked against measurement.", "Where Ag has a partly filled d or f shell, its levels are less sure, since its starting structures and spins come from semilocal functionals, and a hybrid too can misplace such a shell.", "These further numbers aren't settled. A state at a charge of +1 isn't counted, since a carrier is held only weakly or loosely, and a distortion that wasn't calculated might trap it. If it is counted, then by DD-RSH-CAM's own states, at +3, +2, +1, 0 and −1, (+2/+1) lies 0.13 eV above the valence-band top, and (+1/0) lies 0.21 eV above the valence-band top.", "No starting structure put a second hole into the first one's distortion, so a state with two may lie lower than any here, which would deepen its level or add one.", "The search can miss holes that are trapped on separate anions, and the hybrid was given a further start for them only where its notes say so, on one choice of atoms. So a state with several holes may lie lower than any here, by some tenths of an eV or more, which would move or add levels on the valence band's side."]}, "run_times": ["HSE06 single point, with a search for lower states, in our DFT code, 2 runs (48 atoms): 142 to 219 s each on 8 vCPUs (AMD EPYC, Intel Xeon).", "HSE06 relaxation, with a search for lower states, in our DFT code, 9 runs (48 atoms): 130 to 1,676 s each on 8 vCPUs (AMD EPYC, Intel Xeon).", "HSE06 band edges of the host in our DFT code, 2 runs (8 atoms): 9 to 11 s each on 16 vCPUs (AMD EPYC).", "HSE06 relaxation of the host's own cell in our DFT code (8 atoms): 12 s on 8 vCPUs (Intel Xeon).", "DD-RSH-CAM single point, with a search for lower states, in our DFT code, 2 runs (48 atoms): 196 to 329 s each on 8 vCPUs (AMD EPYC, Intel Xeon).", "DD-RSH-CAM relaxation, with a search for lower states, in our DFT code, 9 runs (48 atoms): 253 to 2,409 s each on 8 vCPUs (AMD EPYC, Intel Xeon).", "DD-RSH-CAM band edges of the host in our DFT code, 2 runs (8 atoms): 10 to 13 s each on 16 vCPUs (AMD EPYC).", "DD-RSH-CAM relaxation of the host's own cell in our DFT code (8 atoms): 51 s on 8 vCPUs (Intel Xeon).", "HSE06 single point of a reference in our DFT code, 2 runs (1 to 2 atoms): 9 to 24 s each on 8 vCPUs (AMD EPYC).", "r²SCAN+rVV10 single point, with a search for lower states, in our DFT code, 3 runs (48 atoms): 63 to 77 s each on 8 vCPUs (Intel Xeon).", "r²SCAN+rVV10 single point of a reference in our DFT code, 2 runs (1 to 2 atoms): 4 s each on 8 vCPUs (AMD EPYC)."]}